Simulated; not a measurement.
{"formula": "HfB2", "space_group": "P6/mmm", "property": "the elastic constants, and the bulk, shear and Young's moduli", "method": {"name": "small strains, starting from the crystal as relaxed in revPBE", "program": "our DFT code", "run_in": "revPBE", "as_run": ["Our DFT code strained the relaxed crystal, in revPBE."], "in_general": "The cell is strained slightly along each independent direction, its atoms are relaxed, and the elastic constants are read from the stresses, in the ground state's own method and magnetic order. The moduli are Hill's means for a dense polycrystal at 0 K. They say how a perfect crystal gives at first, and nothing of when it yields or breaks. Our DFT code, VASP or ABINIT gives the forces and stresses, and our own scripts fit the constants to them. Outside our DFT code they also relax the atoms, and they correct VASP's stress for its cutoff."}, "notes": ["Our DFT code strained the relaxed crystal, in revPBE."], "values": {"bulk_modulus_in_GPa": 242, "shear_modulus_in_GPa": 234, "Young's_modulus_in_GPa": 531}, "structure": {"cell": {"a": 3.158, "c": 3.502}, "sites": [["Hf", "1a", 0, 0, 0], ["B", "2d", "1/3", "2/3", 0.5]], "relaxed_in": "revPBE", "starting_structure": "a measured one from the Crystallography Open Database"}, "notes_on_the_results": {"notes": ["Elastic constants in GPa (atoms relaxed under strains of about 2%, x along a and y in the plane of a and b): C₁₁ = 580, C₁₂ = 64.4, C₁₃ = 117, C₃₃ = 430, C₄₄ = 249.", "A polycrystal, by Hill's mean: bulk modulus 242 GPa, shear modulus 234 GPa, Young's modulus 531 GPa, Poisson's ratio 0.13."]}, "run_times": {"this_calculation": ["Our DFT code, revPBE relaxation in a fixed cell for the elastic constants, 2 runs (3 atoms, 11,109 k-points, 1 step): 3 s each on 4 vCPUs (AMD EPYC).", "Our DFT code, revPBE relaxation in a fixed cell for the elastic constants, 2 runs (3 atoms, 11,109 k-points, 3 steps): 11 to 27 s each on 16 vCPUs.", "Together these used 11 vCPU-minutes."]}}